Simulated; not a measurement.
{"film": "amorphous In–Ga–Zn oxide (In:Ga:Zn = 3:2:1)", "defect": "an oxygen vacancy", "method": "Plane-wave PAW DFT in VASP 6.6.1, with the potentials In_d, Ga_d_GW, Zn, O and H, at 450 eV, in a periodic amorphous cell of about 72 metal atoms, made self-consistent at the one k-point (¼, ¼, ¼). Each run begins with a rough one in PBEsol, which in a charged cell gives a BRMIX warning, as it starts from neutral atoms. Every run is a single point at a structure that r²SCAN relaxed in our DFT code, in a cell that a learned potential had quenched. A defect's structure is a minimum from a search about one site. It needn't be the lowest there, nor its charge the stable one. The cell has one defect for about 100 O, and a uniform background cancels any charge. Its O are matched to the perfect film's by the least movement, which also names any vacant site, and a distance from the defect is from the nearest of that site and its H. The O K edge is the absorption of X-rays by one O's 1s electron, in the dipole approximation, as the mean of three polarisations. The cell is made self-consistent, without spin, with a whole 1s electron or half of one taken from that O and from the cell, in the meta-GGA r²SCAN or LAK. With that density held, the empty levels are found at four special k-points. A line's energy is its level, plus the cost in total energy of the whole hole in the same functional, plus one constant for each method, which puts crystalline ZnO's highest peak at 537.6 eV, the median of seven published spectra, which span 1.1 eV. Lines are Gaussians, 1 eV wide at half height, and there are no vibrations or excitations of a second electron. Everything is for 528 to 548 eV. The edge is where the cross-section first reaches 0.25 Mb, the mean energy is weighted by it, and a peak is a maximum that stands out by 3% of the highest. An initial-state shift is the depth of r²SCAN's 1s level with no hole, less the mean in the perfect cell. For that, the levels of the half of the atoms that lie furthest from the defect are aligned with the perfect cell's. The O is the hydroxyl's, or at a vacancy the one within 4 Å whose level the vacancy changes most, up or down. It's compared with the O at the same site of the perfect film. A film's spectrum would be the mean over all its O. In, Ga and Zn count as bonded to O within 2.65, 2.35 and 2.5 Å, and to H within 2.45, 2.2 and 2.25, and H to O within 1.3.", "film's_making": "The film is modelled by 8 cubic, periodic and stoichiometric cells of 174 atoms, with no surface and no hydrogen of their own. A learned potential cooled each from a melt, at 10 K/ps from 1,900 to 700 K, at no pressure. r²SCAN relaxed the cells to zero pressure, though a cube keeps a shear stress of about 1 GPa, and aged them: it put a vacancy (neutral, and +2) or a proton at each O, or a hydride beside each metal atom, relaxed, undid that and relaxed again, and kept any form that was over 0.04 eV lower with no O–O or metal–metal bond. A wider search can still find lower ones. A sputtered or ALD film isn't made so, and its structure may differ.", "known_errors": "At three sites in r²SCAN with a whole hole, a 3×3×3 mesh in place of the four k-points changed the cross-section by 1% on average, and moved the edge and peaks by at most 0.1 eV, though a faint peak can come or go. No larger cell was tried, and no second code has repeated a spectrum.", "lab_check": "Six measured peaks of crystalline β-Ga₂O₃, In₂O₃ and Mg(OH)₂ were compared with our nearest ones. On the scale that we had fixed beforehand, from the highest peaks of ZnO and MgO, r²SCAN's with a whole hole were 1.0 eV off on average, or 30% of the peaks' spacing, which misses our bar of 15%. That matched different peaks of MgO, so after seeing the spectra we set the scale here on ZnO alone. On it the miss is 0.5 eV (15%) with a whole hole in either functional, which is no fresh test. Half a hole does as well on the oxides, but gives no separate first peak in the hydroxide. The heights weren't checked, and we found no measured spectrum of a film like these or of a defect.", "series": "O K edges: oxygen vacancies in amorphous In–Ga–Zn oxide (In:Ga:Zn = 3:2:1)", "cell": {"name": "cell 5, site 117", "atoms_with_no_defect": "In36 Ga24 Zn12 O102", "side_Å": 12.98, "film's_density_g/cm³": 6.15}, "charge": "0", "metals_about_the_vacant_site_in_the_perfect_film": "In2GaZn", "atoms_within_4_Å_of_the_defect_or_described_below,_by_their_numbers_in_this_cell,_xyz_in_Å": "the vacant site: 0.00 0.00 0.00; In 35: 1.40 0.84 -0.47; Ga 47: -0.66 -1.58 -0.45; Zn 70: -1.55 1.21 -1.08; O 101: -0.15 2.31 -0.04; In 0: -0.72 -0.56 2.26; O 113: 0.47 -2.19 1.08; O 85: -2.08 -1.33 0.85; O 83: -1.73 -0.56 -1.91; O 147: 2.99 -0.29 0.40; O 76: 1.11 -0.14 2.97; O 105: 0.88 0.33 -3.08; In 5: 2.30 -1.49 1.93; O 171: -3.02 1.61 0.11; O 102: -2.26 0.88 2.58; O 91: -1.06 -3.22 -1.19; Ga 43: -0.76 -0.45 -3.54; In 34: -1.94 2.75 1.51; O 145: 2.75 2.19 -1.40; O 133: -1.32 2.39 -2.64; O 172: 1.50 -2.61 -2.31; Ga 45: -3.54 0.03 1.39; O 162: 2.16 2.41 2.21; Ga 37: 2.10 -1.11 -3.20", "about_this_form": ["In r²SCAN this form's highest filled level lies 0.3 to 0.7 eV under the conduction edge. "], "O": "atom 162", "is": "the most changed O within 4 Å", "neighbours_(and_how_many_O_each_metal_has)": "Ga at 1.79 Å (4 O), Zn at 1.99 Å (5 O), In at 2.17 Å (6 O)", "from_the_defect_Å": 3.92, "in_the_perfect_film": "Ga at 1.83 Å (4 O), Zn at 2.13 Å (6 O), In at 2.23 Å (5 O), In at 2.29 Å (6 O)", "moved_from_there_Å": 0.12, "initial-state_shift_in_r²SCAN_eV": -0.39, "of_which_the_change_from_the_perfect_film_eV": -0.61, "absorption_in_the_perfect_film": {"cross-section_in_Mb_at_every_0.5_eV_from_528_eV": {"r²SCAN, whole hole": "0.00 0.00 0.00 0.00 0.00 0.01 0.04 0.10 0.23 0.47 0.70 0.86 0.88 0.87 0.97 0.94 0.86 0.94 0.94 0.88 0.78 0.67 0.61 0.58 0.52 0.47 0.44 0.40 0.36 0.35 0.35 0.33 0.30 0.30 0.31 0.30 0.30 0.31 0.31 0.33 0.35", "r²SCAN, half a hole": "0.00 0.00 0.00 0.00 0.01 0.02 0.06 0.14 0.26 0.40 0.55 0.73 0.83 0.93 1.05 1.02 1.02 1.12 1.10 1.06 0.97 0.87 0.86 0.82 0.70 0.62 0.56 0.52 0.49 0.47 0.44 0.39 0.38 0.38 0.36 0.34 0.34 0.34 0.34 0.36 0.37", "LAK, whole hole": "0.00 0.00 0.00 0.00 0.00 0.01 0.05 0.11 0.25 0.48 0.70 0.84 0.84 0.84 0.95 0.96 0.89 0.92 0.89 0.83 0.73 0.62 0.57 0.55 0.50 0.45 0.43 0.40 0.35 0.34 0.34 0.33 0.30 0.30 0.31 0.30 0.30 0.30 0.30 0.32 0.35"}, "peaks_in_eV_(and_Mb)": {"r²SCAN, whole hole": "533.8 (0.89), 535.2 (0.99), 536.7 (0.96)", "r²SCAN, half a hole": "535.1 (1.05), 536.6 (1.12)", "LAK, whole hole": "533.7 (0.86), 535.2 (0.98)"}, "edge_eV": {"r²SCAN, whole hole": 532.05, "r²SCAN, half a hole": 531.95, "LAK, whole hole": 532.0}, "mean_energy_eV": {"r²SCAN, whole hole": 538.31, "r²SCAN, half a hole": 538.59, "LAK, whole hole": 538.28}}, "absorption_with_the_defect": {"cross-section_in_Mb_at_every_0.5_eV_from_528_eV": {"r²SCAN, whole hole": "0.00 0.00 0.00 0.00 0.01 0.05 0.12 0.21 0.37 0.55 0.68 0.77 0.85 0.88 0.85 0.77 0.76 0.82 0.82 0.74 0.64 0.62 0.65 0.62 0.56 0.54 0.52 0.46 0.40 0.37 0.38 0.37 0.36 0.32 0.30 0.31 0.32 0.31 0.35 0.39 0.40", "r²SCAN, half a hole": "0.00 0.00 0.00 0.01 0.03 0.08 0.14 0.24 0.35 0.43 0.54 0.68 0.85 1.04 1.02 0.88 0.86 0.91 0.92 0.86 0.77 0.82 0.84 0.77 0.72 0.72 0.68 0.59 0.52 0.50 0.49 0.46 0.41 0.36 0.36 0.36 0.35 0.37 0.40 0.41 0.43", "LAK, whole hole": "0.00 0.00 0.00 0.00 0.02 0.06 0.13 0.22 0.39 0.57 0.67 0.75 0.82 0.86 0.86 0.77 0.75 0.79 0.78 0.71 0.62 0.59 0.62 0.60 0.53 0.51 0.50 0.45 0.38 0.36 0.37 0.37 0.36 0.32 0.30 0.31 0.31 0.31 0.35 0.39 0.40"}, "peaks_in_eV_(and_Mb)": {"r²SCAN, whole hole": "534.6 (0.88), 536.7 (0.83), 539.1 (0.65)", "r²SCAN, half a hole": "534.7 (1.06), 536.8 (0.93), 538.8 (0.85)", "LAK, whole hole": "534.7 (0.87), 536.6 (0.80), 539.1 (0.62)"}, "edge_eV": {"r²SCAN, whole hole": 531.63, "r²SCAN, half a hole": 531.54, "LAK, whole hole": 531.59}, "mean_energy_eV": {"r²SCAN, whole hole": 538.43, "r²SCAN, half a hole": 538.69, "LAK, whole hole": 538.41}}, "change_from_the_perfect_film_eV": {"edge": {"r²SCAN, whole hole": -0.42, "r²SCAN, half a hole": -0.41, "LAK, whole hole": -0.41}, "mean energy": {"r²SCAN, whole hole": 0.12, "r²SCAN, half a hole": 0.1, "LAK, whole hole": 0.13}}, "run_times": ["r²SCAN ground state, with core levels and field gradients, in VASP, 2 runs (173 to 174 atoms): 596 to 725 s each on 16 vCPUs (Intel Xeon).", "r²SCAN single point with a core hole, and its absorption at that density, in VASP, 2 runs (173 to 174 atoms): 2,642 to 2,790 s each on 16 vCPUs (AMD EPYC).", "r²SCAN single point with half a core hole, and its absorption at that density, in VASP, 2 runs (173 to 174 atoms): 2,394 to 3,070 s each on 16 vCPUs (AMD EPYC).", "LAK single point with a core hole, and its absorption at that density, in VASP, 2 runs (173 to 174 atoms): 3,297 to 5,675 s each on 16 vCPUs (AMD EPYC).", "LAK ground state, with core levels and field gradients, in VASP, 2 runs (173 to 174 atoms): 824 to 1,084 s each on 16 vCPUs (AMD EPYC)."]}